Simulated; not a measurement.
{"formula": "PaCoP", "space_group": "P-3m1", "property": "plasma frequency and Fermi velocity", "method": {"name": "r²SCAN", "program": "The DFT code and BoltzTraP2 26.3.1", "known_error": "In our tests on 28 metals, its plasma frequencies missed the measured ones by 13% in the median and were mostly too high, most of all in the magnets Fe and FeSn, at 1.7 and 2.6 times the measured."}, "notes": ["BoltzTraP2 interpolated the bands from 1794 irreducible k-points. The sums over the Fermi surface are at 300 K, without spin–orbit coupling. The plasma frequency is Drude's, unscreened. All electrons are taken to have one mean free path λ, which isn't calculated. Correlations that make electrons heavier are left out.", "In reality an actinide's 5f bands are much changed by spin–orbit coupling and by correlation, which are left out, so these figures are only a rough guide wherever those bands reach the Fermi level.", "The remaining notes are on the crystal's structure and ground state.", "Few compounds of Pa have been made, so a missing competing phase is likelier than usual.", "DFT can miss strong correlation in the 5f bands of protactinium, so the real states at the Fermi level may be quite different."], "structure": {"cell": {"a": 3.855, "c": 7.669}, "sites": [["Pa", "1a", 0, 0, 0], ["Pa", "1b", 0, 0, 0.5], ["Co", "2d", "1/3", "2/3", 0.2308], ["P", "2d", "1/3", "2/3", 0.739]], "relaxed_in": "r²SCAN", "starting_structure": "a calculated one from the Open Quantum Materials Database"}, "values": {"plasma_frequency_eV": 1.94, "rms_fermi_velocity_1e5_m_per_s": 1.92, "resistivity_times_mean_free_path_1e-16_ohm_m2": 27.3, "lowest_plasma_frequency_eV": 1.77, "highest_plasma_frequency_eV": 2.24, "resistivity_times_mean_free_path_along_best_axis_1e-16_ohm_m2": 19.2, "resistivity_times_mean_free_path_along_worst_axis_1e-16_ohm_m2": 34.6}, "ground_state": {"method": "r²SCAN", "program": "dft", "energy_above_hull_meV_per_atom": 0, "magnetic_order": "none"}, "notes_on_the_results": {"notes": ["The plasma frequency is 1.77 eV in the ab plane and 2.24 along c, with a root mean square of 1.94. On their own k-mesh, these sums have 0.64 states per eV and atom at the Fermi level.", "The resistivity times λ is 34.6 × 10⁻¹⁶ Ω m² in the ab plane and 19.2 along c, with a harmonic mean of 27.3."]}, "run_times": {"this_property": ["r²SCAN single point with band energies, 5 runs (6 atoms, 500 k-points): from 13 s (bands at 100 k-points) to 28 s (bands at 320 k-points) on 4 vCPUs (Intel Xeon), summing to 1.7 min.", "r²SCAN single point with band energies, 2 runs (6 atoms, 500 k-points): 10 s (bands at 568 k-points) and 18 s (bands at 1,794 k-points) on 16 vCPUs (Intel Xeon).", "BoltzTraP2, band interpolation and Boltzmann transport, 4 runs (6 atoms, 5 bands): from 4 s (100 irreducible k-points) to 19 s (1,794 irreducible k-points) on 4 vCPUs (AMD EPYC), summing to 33 s.", "Together these used 17 vCPU-minutes."]}}